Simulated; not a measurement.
{"formula": "Mn5C2", "space_group": "C2/c", "property": "Bader charges", "method": {"name": "r²SCAN, with Bader's analysis of the density", "program": "our DFT code", "known_error": "In our tests on over 100 crystals, our DFT code's and VASP's mean charges of an element differed by 0.01 e in the median, and by about 0.3 e at most, in perchlorates, where our DFT code's match a calculation with all the electrons."}, "notes": ["Sites are numbered by element in the order of the structure's list, and are given only where an element's atoms differ by 0.05 e or more.", "A Bader charge is not an oxidation state: in a salt it's usually smaller, and in an alloy it also counts how the atoms share the space.", "Our own script averages the atoms' charges, and gives any maximum of the density on a bond between two like atoms of a non-metal or metalloid to those atoms.", "Electrons between the atoms, as in an electride, count as an atom's unless the density has a maximum there.", "The remaining notes are on the crystal's structure and ground state.", "r²SCAN can give a metal moments that are too large, or that the real one lacks, and can choose the wrong order.", "r²SCAN's large moments on Mn made several metals' volumes over 5% too large in our tests."], "caution": "The crystal's structure or ground state is in some doubt; see the notes after the results.", "structure": {"cell": {"a": 11.878, "b": 4.714, "c": 5.213, "beta": 97.23}, "sites": [["Mn", "4e", 0, 0.0834, 0.25], ["Mn", "8f", 0.1017, 0.4117, 0.9188], ["Mn", "8f", 0.2082, 0.0835, 0.3123], ["C", "8f", 0.104, 0.186, 0.5817]], "relaxed_in": "r²SCAN", "starting_structure": "a measured one from the Crystallography Open Database"}, "values": {"mean_charges_e": {"Mn": 0.61, "C": -1.51}, "charges_of_unlike_sites_e": {"Mn1": 0.7, "Mn2": 0.62, "Mn3": 0.54}, "mean_basin_volumes_Å3": {"Mn": 10.5, "C": 10.0}}, "ground_state": {"method": "r²SCAN", "program": "our DFT code", "energy_above_hull_meV_per_atom": 78, "magnetic_order": "ferrimagnetic"}, "notes_on_the_results": {"notes": ["The remaining notes are on the crystal's structure and ground state.", "Its volume ends 7% larger than in the measured structure from which it began, which is beyond the usual error."]}, "run_times": {"this_property": ["Our DFT code, r²SCAN single point with Bader charges (14 atoms, 720 k-points, spin-polarised): 69 s on 16 vCPUs (AMD EPYC)."]}}